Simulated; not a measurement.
{"material": "amorphous SiO₂/largely crystalline HfO₂ with an oxide layer of 50% Dy and 50% Ra", "family": "dipole layers between amorphous silica and largely crystalline hafnia", "design": {"dopant": "Dy", "codopant": "Ra", "share": 50}, "added_cations_1e14_per_cm2": {"Dy": 3.63, "Ra": 3.63}, "method": "Learned potentials made this structure. NEP89 quenched the two films, and PET-MAD relaxed them, and then, with every mass set to 25 u, melted the middle of the stack at 5000 K, held it at 3200 K for 4.5 ps, cooled it to 1400 K in 9 ps and then to 100 K, and relaxed it. r²SCAN in our DFT code at 500 eV (PAW, Γ point, dipole correction) then relaxed it for up to 12 steps, towards 0.12 eV/Å. Atoms tagged 0 stayed where the potentials put them, and those tagged 2 moved as one body. The undoped stacks' and crystalline oxides' values were calculated beforehand in our DFT code, with the same PAW files. A threshold shift is the vacuum step of a blank, which is the same stack with a layer of HfO₂, less this stack's. The learned potential is poor for open 4f shells, so it melted Y in place of Dy, and only the DFT relaxation tells the two apart. There Dy is trivalent, with its 4f electrons held in the core, so their levels are left out of the gap.", "check_against_measurements": "This method missed its check: for six elements, differences between mean shifts were 0.32 V off, where 0.25 was allowed and predicting no change gives 0.44. That supports a large change's direction, and not its size. The other quantities are unchecked. Measured with Dy alone, in other stacks: about −0.25 V from a 1 nm cap, of which an unknown share reached the interface (Van Elshocht et al., Journal of Vacuum Science and Technology B 27, 209, 2009). No measured shift was compared for Ra.", "limits": "There is no silicon channel, gate metal or fixed charge, and the layer was put at the interface by hand. The potentials have no explicit long-range electrostatics. PET-MAD's energies favour large dipoles more than r²SCAN's do, so it probably exaggerates differences between layers. The slab's free faces can set its gap. The melt's height is fixed by an assumed volume for each oxide, which the added thickness mostly repeats.", "note": "This is one small glass. Its step scatters from glass to glass by 0.6 to 1.2 V, depending on the layer, so only the mean of many is a prediction. A state's shares are as our DFT code divides it among the atoms, and another division would give other shares.", "caution": "Some of these results are doubtful; see the notes after them.", "zero_of_the_shifts": "The blank only adds HfO₂ to HfO₂, which should shift nothing, yet its vacuum step lies 0.26 ± 0.05 V from that of the stack with no layer, for an unknown cause. So the zero of these shifts is unsure by about that much, and those from the blank were mostly more negative than the measured ones.", "threshold_shift_of_all_cells_V": {"mean": -0.805, "standard_error": 0.084, "cells": 126, "mean_from_the_stack_with_no_layer": -0.534}, "r2SCAN": {"vacuum_step_hafnia_less_silica_eV": -1.923, "slab_gap_eV": 3.61, "highest_filled_state_shares": {"Si": 0.04, "O": 0.94, "Hf": 0.0, "Dy": 0.0, "Ra": 0.03}, "lowest_empty_state_shares": {"Si": 0.01, "O": 0.47, "Hf": 0.45, "Dy": 0.01, "Ra": 0.07}, "threshold_shift_V": 0.396, "largest_force_left_eV_per_angstrom": 0.121, "dopants": {"Dy": {"effective_coordination_number": 4.46, "oxygen_bond_angstrom": 2.197, "share_of_its_oxygens_on_Si": 0.62, "share_of_its_oxygens_on_Hf": 0.38}, "Ra": {"effective_coordination_number": 4.45, "oxygen_bond_angstrom": 2.709, "share_of_its_oxygens_on_Si": 0.61, "share_of_its_oxygens_on_Hf": 0.39}}, "Si_O_Si_bridges": 41, "oxygens_on_one_Si": 14, "O_O_bonds": 0}, "structure_from_the_learned_potentials": {"cell_angstrom": [10.5, 10.5, 30.0], "elements": "Si Si O O Si O Si O Si Si O O O O O O Si O O Si O O Si O O O O O Si O O O O Si O O Si Si O O Si O Si Si O O Si Si O O O O O O Si O O O O O O O Si O O Si O Si Si O O Si O O O Hf Hf O Hf Hf O Hf Hf O O O O O O Hf O O O O O O O O O Hf Hf O O O Hf Hf O O O Hf O O O O Hf O Hf O O Hf Hf O Hf Hf Hf Hf O O O O O Hf O Hf O O O O O Hf O O O Hf O Dy O Ra Ra Dy Dy O Ra O O O Ra O O O O Dy", "tags": "101011110001111000100001101100000001100111100011101010011100011000010001112212221112122122111221222121121112122221211122121121211122221121211122111111111111111111", "positions_angstrom": [[0.044, 5.144, 11.026], [3.743, 7.962, 6.342], [4.709, 7.364, 15.014], [6.683, 7.696, 8.237], [4.163, 7.627, 13.5], [1.409, 8.016, 9.592], [1.906, 0.195, 16.668], [2.672, 5.596, 9.301], [7.82, 4.75, 7.395], [2.595, 2.684, 7.671], [5.491, 1.182, 6.508], [1.483, 10.437, 12.425], [5.115, 8.484, 12.511], [2.867, 8.595, 13.751], [6.185, 9.62, 10.349], [7.615, 5.301, 8.913], [2.109, 6.927, 8.651], [10.08, 1.79, 8.508], [6.194, 6.92, 10.625], [6.416, 6.373, 9.121], [4.412, 10.348, 8.47], [3.906, 3.559, 7.991], [4.159, 0.345, 6.934], [5.55, 0.296, 15.475], [7.092, 2.178, 14.387], [9.396, 4.462, 7.232], [3.714, 6.294, 12.706], [4.484, 1.046, 10.864], [6.806, 7.455, 6.625], [1.114, 6.364, 7.519], [6.284, 1.548, 9.005], [2.072, 2.208, 9.108], [2.573, 7.153, 5.49], [4.028, 4.717, 9.112], [5.128, 5.672, 8.459], [0.202, 4.015, 9.852], [10.292, 8.089, 9.736], [6.64, 1.864, 7.439], [7.368, 5.939, 6.37], [1.551, 5.241, 11.746], [0.041, 0.181, 11.652], [10.103, 9.436, 10.68], [6.93, 1.153, 15.667], [9.496, 8.738, 6.697], [3.752, 9.564, 6.042], [1.523, 3.654, 6.998], [1.609, 9.588, 13.816], [0.544, 2.455, 9.598], [4.091, 4.364, 10.755], [0.493, 5.216, 5.302], [9.512, 4.597, 12.131], [6.892, 3.44, 7.162], [2.007, 0.177, 15.022], [9.544, 8.254, 8.258], [1.056, 6.641, 5.927], [10.014, 6.626, 10.467], [1.853, 1.745, 17.218], [0.246, 1.651, 10.975], [3.296, 7.754, 7.906], [2.926, 1.389, 6.781], [8.011, 1.134, 7.042], [9.399, 0.531, 12.751], [3.154, 4.881, 12.068], [10.473, 7.84, 5.745], [5.292, 7.533, 6.009], [9.605, 1.288, 7.014], [10.063, 10.273, 6.632], [5.328, 0.389, 9.716], [0.107, 3.94, 6.294], [7.954, 8.522, 6.155], [10.096, 2.412, 5.905], [6.332, 8.378, 11.391], [5.748, 2.364, 20.969], [8.668, 10.397, 18.804], [1.874, 3.994, 22.881], [8.594, 0.493, 24.263], [6.855, 2.412, 19.139], [4.592, 7.499, 22.687], [3.347, 0.496, 24.272], [6.008, 2.245, 23.162], [5.623, 7.418, 19.104], [1.634, 9.073, 19.035], [1.677, 2.381, 19.298], [9.845, 3.998, 22.677], [0.469, 2.369, 21.024], [9.844, 0.496, 22.68], [4.643, 2.249, 24.639], [5.677, 9.21, 21.054], [4.593, 0.499, 22.685], [0.761, 5.746, 23.162], [8.137, 4.143, 18.915], [3.109, 9.913, 17.461], [8.494, 2.112, 20.345], [9.842, 7.497, 22.678], [1.873, 7.498, 22.882], [6.938, 2.037, 17.091], [9.891, 2.248, 24.637], [7.451, 9.246, 24.686], [7.45, 5.741, 24.692], [7.006, 9.208, 19.424], [6.008, 9.246, 23.164], [2.885, 7.429, 18.854], [5.68, 5.707, 21.043], [2.2, 2.246, 24.698], [9.611, 7.456, 20.584], [9.678, 0.36, 20.527], [0.434, 5.736, 20.86], [2.202, 9.246, 24.697], [0.527, 9.084, 20.921], [3.346, 7.496, 24.274], [7.123, 0.495, 22.871], [4.593, 4.003, 22.687], [1.873, 0.496, 22.884], [3.261, 2.097, 20.492], [0.76, 2.245, 23.166], [5.626, 4.121, 18.97], [6.981, 5.785, 19.491], [8.392, 5.728, 20.915], [9.892, 9.242, 24.637], [8.597, 7.492, 24.264], [9.558, 3.995, 20.557], [7.45, 2.243, 24.686], [4.513, 0.484, 20.651], [4.215, 7.504, 20.521], [0.759, 9.245, 23.166], [1.681, 5.738, 18.977], [7.123, 3.996, 22.872], [3.235, 9.441, 20.345], [8.45, 9.183, 20.946], [5.874, 0.511, 19.173], [7.12, 7.494, 22.879], [3.346, 3.995, 24.273], [9.892, 5.743, 24.634], [8.596, 3.993, 24.262], [3.156, 5.749, 20.677], [0.876, 0.515, 19.347], [4.643, 5.746, 24.649], [8.277, 0.18, 15.651], [2.2, 5.746, 24.693], [4.285, 4.053, 20.536], [1.667, 5.55, 16.977], [0.357, 3.924, 18.966], [4.645, 9.248, 24.643], [6.006, 5.743, 23.17], [6.83, 9.025, 17.407], [8.935, 2.734, 13.158], [0.27, 8.777, 14.026], [4.306, 1.455, 13.138], [0.221, 6.04, 14.588], [9.047, 8.767, 17.163], [4.962, 8.995, 16.528], [0.284, 7.524, 18.828], [3.838, 4.549, 16.192], [0.658, 9.726, 17.112], [2.946, 4.018, 18.872], [3.276, 3.836, 13.287], [9.676, 2.492, 16.865], [9.971, 3.504, 14.729], [8.827, 7.626, 15.423], [8.197, 7.427, 19.005], [7.673, 8.416, 12.243], [8.623, 9.209, 13.925]]}, "structure_after_r2SCAN": {"cell_angstrom": [10.5, 10.5, 30.0], "elements": "Si Si O O Si O Si O Si Si O O O O O O Si O O Si O O Si O O O O O Si O O O O Si O O Si Si O O Si O Si Si O O Si Si O O O O O O Si O O O O O O O Si O O Si O Si Si O O Si O O O Hf Hf O Hf Hf O Hf Hf O O O O O O Hf O O O O O O O O O Hf Hf O O O Hf Hf O O O Hf O O O O Hf O Hf O O Hf Hf O Hf Hf Hf Hf O O O O O Hf O Hf O O O O O Hf O O O Hf O Dy O Ra Ra Dy Dy O Ra O O O Ra O O O O Dy", "tags": "101011110001111000100001101100000001100111100011101010011100011000010001112212221112122122111221222121121112122221211122121121211122221121211122111111111111111111", "positions_angstrom": [[-0.033, 5.124, 10.936], [3.743, 7.962, 6.342], [4.552, 7.024, 14.784], [6.683, 7.696, 8.237], [4.206, 7.554, 13.287], [1.412, 8.004, 9.598], [1.614, -0.19, 16.453], [2.676, 5.599, 9.293], [7.82, 4.75, 7.395], [2.595, 2.684, 7.671], [5.491, 1.182, 6.508], [1.552, 10.349, 12.235], [5.393, 8.398, 12.587], [3.102, 8.725, 13.625], [6.154, 9.595, 10.294], [7.615, 5.301, 8.913], [2.109, 6.927, 8.651], [10.08, 1.79, 8.508], [6.144, 6.882, 10.611], [6.416, 6.373, 9.121], [4.412, 10.348, 8.47], [3.906, 3.559, 7.991], [4.159, 0.345, 6.934], [5.348, 0.051, 15.134], [7.06, 1.869, 14.148], [9.396, 4.462, 7.232], [3.614, 6.473, 12.266], [4.521, 1.058, 10.876], [6.806, 7.455, 6.625], [1.114, 6.364, 7.519], [6.284, 1.548, 9.005], [2.072, 2.208, 9.108], [2.573, 7.153, 5.49], [4.028, 4.717, 9.112], [5.128, 5.672, 8.459], [0.187, 4.031, 9.742], [10.292, 8.084, 9.712], [6.64, 1.864, 7.439], [7.368, 5.939, 6.37], [1.461, 5.194, 11.679], [0.084, 0.165, 11.559], [10.12, 9.484, 10.551], [6.784, 0.791, 15.347], [9.496, 8.738, 6.697], [3.752, 9.564, 6.042], [1.523, 3.654, 6.998], [1.639, 9.392, 13.561], [0.543, 2.474, 9.578], [4.046, 4.305, 10.732], [0.493, 5.216, 5.302], [9.404, 4.547, 11.98], [6.892, 3.44, 7.162], [1.742, -0.055, 14.832], [9.544, 8.254, 8.258], [1.056, 6.641, 5.927], [9.989, 6.618, 10.399], [1.563, 1.331, 17.03], [0.217, 1.694, 10.973], [3.296, 7.754, 7.906], [2.926, 1.389, 6.781], [8.011, 1.134, 7.042], [9.487, 0.405, 12.715], [3.086, 4.954, 11.958], [10.473, 7.84, 5.745], [5.292, 7.533, 6.009], [9.605, 1.288, 7.014], [10.063, 10.273, 6.632], [5.323, 0.389, 9.714], [0.107, 3.94, 6.294], [7.954, 8.522, 6.155], [10.096, 2.412, 5.905], [6.415, 8.352, 11.294], [5.438, 1.868, 20.659], [8.284, 10.02, 18.519], [1.526, 3.516, 22.564], [8.246, 0.015, 23.946], [6.578, 1.919, 18.814], [4.245, 7.02, 22.37], [2.999, 0.017, 23.955], [5.66, 1.766, 22.845], [5.312, 6.922, 18.811], [1.312, 8.629, 18.762], [1.371, 1.942, 19.019], [9.497, 3.519, 22.359], [0.135, 1.915, 20.731], [9.496, 0.018, 22.363], [4.295, 1.77, 24.322], [5.361, 8.745, 20.736], [4.245, 0.021, 22.367], [0.413, 5.267, 22.845], [7.845, 3.677, 18.619], [2.819, 9.499, 17.207], [8.169, 1.669, 20.089], [9.494, 7.018, 22.36], [1.526, 7.019, 22.565], [6.746, 1.605, 16.807], [9.544, 1.77, 24.319], [7.104, 8.768, 24.369], [7.103, 5.263, 24.374], [6.679, 8.746, 19.09], [5.66, 8.767, 22.847], [2.556, 7.002, 18.63], [5.383, 5.209, 20.739], [1.853, 1.767, 24.381], [9.289, 6.994, 20.26], [9.338, -0.08, 20.21], [0.112, 5.284, 20.583], [1.854, 8.768, 24.38], [0.197, 8.618, 20.633], [2.998, 7.017, 23.957], [6.775, 0.017, 22.554], [4.245, 3.524, 22.37], [1.525, 0.017, 22.567], [2.948, 1.618, 20.209], [0.413, 1.767, 22.849], [5.339, 3.631, 18.646], [6.679, 5.31, 19.194], [8.074, 5.271, 20.614], [9.545, 8.763, 24.32], [8.249, 7.013, 23.946], [9.244, 3.537, 20.232], [7.102, 1.764, 24.368], [4.188, 0.019, 20.325], [3.898, 7.046, 20.211], [0.412, 8.766, 22.848], [1.401, 5.273, 18.697], [6.776, 3.517, 22.555], [2.906, 8.995, 20.078], [8.122, 8.71, 20.615], [5.512, 0.036, 18.813], [6.772, 7.015, 22.562], [2.998, 3.517, 23.956], [9.544, 5.264, 24.316], [8.248, 3.514, 23.944], [2.874, 5.284, 20.395], [0.534, 0.066, 19.082], [4.295, 5.268, 24.331], [8.059, -0.268, 15.389], [1.852, 5.268, 24.376], [3.992, 3.57, 20.211], [1.516, 5.207, 16.753], [0.054, 3.484, 18.669], [4.297, 8.77, 24.326], [5.658, 5.265, 22.853], [6.522, 8.545, 17.081], [8.799, 2.57, 12.837], [0.419, 8.4, 13.605], [3.983, 1.478, 13.121], [0.227, 5.653, 14.37], [8.756, 8.352, 16.874], [4.694, 8.798, 16.142], [-0.045, 7.103, 18.525], [3.839, 4.513, 15.985], [0.364, 9.329, 16.838], [2.642, 3.56, 18.633], [3.223, 4.089, 13.308], [9.435, 2.125, 16.516], [9.882, 3.169, 14.398], [8.783, 7.323, 15.089], [7.878, 6.96, 18.683], [7.887, 8.37, 11.864], [8.766, 8.936, 13.658]]}, "notes_on_the_results": {"known_limit": "Where our DFT code holds a lanthanide's 4f shell in the core, it uses pslibrary's PAW files with an added f projector. That projector was set by agreement with VASP, so a repeat in VASP isn't wholly independent. "}, "run_times": ["melt and quench of 2 cells with the learned potential PET-MAD, 64 runs (162 atoms): 3,016 to 5,166 s each on 4 vCPUs (AMD EPYC, Intel Xeon).", "r²SCAN relaxation in our DFT code, 126 runs (162 atoms): 286 to 3,027 s each on 16 vCPUs (AMD EPYC, Intel Xeon).", "HSE06 single point in our DFT code, 4 runs (162 atoms): 567 to 840 s each on 16 vCPUs (AMD EPYC)."]}